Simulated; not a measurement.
{"series": "on several surfaces: first Sn(NMe₂)₄ binds at X–H and loses NMe₂ as HNMe₂; and in this step the grafted group loses NMe₂ as HNMe₂ to another X–H", "what_changes": "the surface", "about": "These values are gathered from the members' own records, and the series may have further members that aren't given here. A pair of members is compared in the methods that have both. The methods disagree on it if two put it in opposite orders, each by more than any stated margin, and it's otherwise too close to tell if one is within that margin. Signs are counted likewise. A percentage is null where the mean size is within the margin. Agreement between methods doesn't show that they're right.", "quantities": [{"quantity": "the barrier from the lowest earlier minimum on the surface to the saddle, in eV", "methods_and_checks": [{"for": ["Si(100)-(2×1), with one OH and one H on each dimer, and every OH on the same side of the row", "α-cristobalite SiO₂(101) with 4.9 single silanols per nm²", "β-Si₃N₄(0001) with 6.0 NH₂ and 6.0 NH per nm²"], "about": "Plane-wave PAW DFT on slabs in VASP 6.6.1, with no zero-point terms. A learned potential proposed the structures, r²SCAN+rVV10 converged them, and any other method is a single point on those. This sort of step missed our check against measurements. Against 4 measured apparent activation energies, of silanes with silica's OH and of water with Al–CH₃, with zero-point terms added, r²SCAN+rVV10 was off by 0.27 eV on average (31% of their mean size), and too low in 2. On the same structures the error was 0.26 eV (30%) in HSE06-D3(BJ), 0.28 eV (33%) in rev-vdW-DF2, 0.48 eV (56%) in RPBE. Of 5 differences over 0.3 eV between those cases, r²SCAN+rVV10 had the right sign in 3, and was off by 0.45 eV (55%) on average. One reference was measured in supercritical CO₂, and one is our slope through two measured rates. No barrier of a metal precursor, or on a nitride, was checked. As a rough test of energies, one molecule's ligand exchanges in r²SCAN+rVV10 released this share of a whole cycle's measured heat, which includes the film's condensation: 72% for Al₂O₃. These checks, and any counts of repeated searches, are from calculations in our DFT code, another code. On our DFT code's structures for 81 cases, VASP's barriers and energies differed from that code's by a mean 0.016 eV in r²SCAN+rVV10 (1.4% of their mean size), by 0.009 eV or less in HSE06-D3(BJ) and RPBE (under 1%), and by 0.031 eV in rev-vdW-DF2 (3%). In the 38 quickest of 64 cases that were repeated whole, r²SCAN+rVV10's values differed by a median 0.013 eV (1%). But three of those searches ended with another path or site, and had values up to fourfold, or 1.5 eV, apart. RPBE has no dispersion term, so can put a state that dispersion binds, as it does a large adsorbed molecule, far too high. The methods' agreement is therefore also counted without it. A value “on a cluster” is a hybrid's on the slab, corrected to the named method on a cluster that is cut from it, and so isn't independent of that hybrid's."}, {"for": ["hydroxylated monoclinic HfO₂(001), with 7.6 bridging OH per nm²"], "about": "Plane-wave PAW DFT on slabs in VASP 6.6.1, with no zero-point terms. A learned potential proposed the structures, r²SCAN+rVV10 converged them, and any other method is a single point on those. This sort of step missed our check against measurements. Against 4 measured apparent activation energies, of silanes with silica's OH and of water with Al–CH₃, with zero-point terms added, r²SCAN+rVV10 was off by 0.27 eV on average (31% of their mean size), and too low in 2. On the same structures the error was 0.26 eV (30%) in HSE06-D3(BJ), 0.28 eV (33%) in rev-vdW-DF2, 0.48 eV (56%) in RPBE. Of 5 differences over 0.3 eV between those cases, r²SCAN+rVV10 had the right sign in 3, and was off by 0.45 eV (55%) on average. One reference was measured in supercritical CO₂, and one is our slope through two measured rates. No barrier of a metal precursor, or on a nitride, was checked. As a rough test of energies, one molecule's ligand exchanges in r²SCAN+rVV10 released this share of a whole cycle's measured heat, which includes the film's condensation: 72% for Al₂O₃. These checks, and any counts of repeated searches, are from calculations in our DFT code, another code. On our DFT code's structures for 81 cases, VASP's barriers and energies differed from that code's by a mean 0.016 eV in r²SCAN+rVV10 (1.4% of their mean size), by 0.009 eV or less in HSE06-D3(BJ) and RPBE (under 1%), and by 0.031 eV in rev-vdW-DF2 (3%). In the 38 quickest of 64 cases that were repeated whole, r²SCAN+rVV10's values differed by a median 0.013 eV (1%). But three of those searches ended with another path or site, and had values up to fourfold, or 1.5 eV, apart. RPBE has no dispersion term, so can put a state that dispersion binds, as it does a large adsorbed molecule, far too high. The methods' agreement is therefore also counted without it."}], "members": [{"member": "Si(100)-(2×1), with one OH and one H on each dimer, and every OH on the same side of the row", "note": "Its own record lists a doubt. Its step draws two distant sites together, and its energies may be far lower at a closer pair.", "r²SCAN+rVV10": 0.33, "CCSD(T) on a cluster": 0.36, "HSE06-D3(BJ)": 0.37, "rev-vdW-DF2": 0.3, "RPBE": 0.36, "ωB97M-V on a cluster": 0.34}, {"member": "hydroxylated monoclinic HfO₂(001), with 7.6 bridging OH per nm²", "r²SCAN+rVV10": 0.41, "HSE06-D3(BJ)": 0.41, "rev-vdW-DF2": 0.37, "RPBE": 0.32}, {"member": "α-cristobalite SiO₂(101) with 4.9 single silanols per nm²", "note": "Only a later part of the step has a saddle."}, {"member": "β-Si₃N₄(0001) with 6.0 NH₂ and 6.0 NH per nm²", "note": "Its own record lists a doubt. Its step draws two distant sites together, and its energies may be far lower at a closer pair.", "r²SCAN+rVV10": 1.15, "CCSD(T) on a cluster": 1.43, "HSE06-D3(BJ)": 1.29, "rev-vdW-DF2": 1.09, "RPBE": 1.32, "ωB97M-V on a cluster": 1.44}], "agreement": {"margin": 0.03, "all methods but CCSD(T) on a cluster and RPBE and ωB97M-V on a cluster": {"on_each_member's_sign": {"agree": 3, "disagree": 0}, "on_each_pair's_order": {"agree": 3, "disagree": 0}}, "all methods": {"on_each_member's_sign": {"agree": 3, "disagree": 0}, "on_each_pair's_order": {"agree": 2, "disagree": 1}}, "HSE06-D3(BJ) against r²SCAN+rVV10": {"on_each_member's_sign": {"agree": 3, "disagree": 0}, "on_each_pair's_order": {"agree": 3, "disagree": 0}, "mean_difference": 0.06, "mean_absolute_difference_as_percent_of_the_mean_size": 9.5, "mean_absolute_difference_in_changes_between_members_as_percent_of_their_mean_size": 17.1}, "rev-vdW-DF2 against r²SCAN+rVV10": {"on_each_member's_sign": {"agree": 3, "disagree": 0}, "on_each_pair's_order": {"agree": 3, "disagree": 0}, "mean_difference": -0.0433, "mean_absolute_difference_as_percent_of_the_mean_size": 6.9, "mean_absolute_difference_in_changes_between_members_as_percent_of_their_mean_size": 3.7}, "RPBE against r²SCAN+rVV10": {"on_each_member's_sign": {"agree": 3, "disagree": 0}, "on_each_pair's_order": {"agree": 2, "disagree": 1}, "mean_difference": 0.0367, "mean_absolute_difference_as_percent_of_the_mean_size": 15.3, "mean_absolute_difference_in_changes_between_members_as_percent_of_their_mean_size": 31.7}, "CCSD(T) on a cluster against r²SCAN+rVV10": {"on_each_member's_sign": {"agree": 2, "disagree": 0}, "on_each_pair's_order": {"agree": 1, "disagree": 0}, "mean_difference": 0.155, "mean_absolute_difference_as_percent_of_the_mean_size": 20.9, "mean_absolute_difference_in_changes_between_members_as_percent_of_their_mean_size": 30.5}, "ωB97M-V on a cluster against r²SCAN+rVV10": {"on_each_member's_sign": {"agree": 2, "disagree": 0}, "on_each_pair's_order": {"agree": 1, "disagree": 0}, "mean_difference": 0.15, "mean_absolute_difference_as_percent_of_the_mean_size": 20.3, "mean_absolute_difference_in_changes_between_members_as_percent_of_their_mean_size": 34.1}}}, {"quantity": "the largest rise on the whole way from the reactants to the products, any desorption included, in eV", "methods_and_checks": [{"for": ["Si(100)-(2×1), with one OH and one H on each dimer, and every OH on the same side of the row", "α-cristobalite SiO₂(101) with 4.9 single silanols per nm²", "β-Si₃N₄(0001) with 6.0 NH₂ and 6.0 NH per nm²"], "about": "Plane-wave PAW DFT on slabs in VASP 6.6.1, with no zero-point terms. A learned potential proposed the structures, r²SCAN+rVV10 converged them, and any other method is a single point on those. This sort of step missed our check against measurements. Against 4 measured apparent activation energies, of silanes with silica's OH and of water with Al–CH₃, with zero-point terms added, r²SCAN+rVV10 was off by 0.27 eV on average (31% of their mean size), and too low in 2. On the same structures the error was 0.26 eV (30%) in HSE06-D3(BJ), 0.28 eV (33%) in rev-vdW-DF2, 0.48 eV (56%) in RPBE. Of 5 differences over 0.3 eV between those cases, r²SCAN+rVV10 had the right sign in 3, and was off by 0.45 eV (55%) on average. One reference was measured in supercritical CO₂, and one is our slope through two measured rates. No barrier of a metal precursor, or on a nitride, was checked. As a rough test of energies, one molecule's ligand exchanges in r²SCAN+rVV10 released this share of a whole cycle's measured heat, which includes the film's condensation: 72% for Al₂O₃. These checks, and any counts of repeated searches, are from calculations in our DFT code, another code. On our DFT code's structures for 81 cases, VASP's barriers and energies differed from that code's by a mean 0.016 eV in r²SCAN+rVV10 (1.4% of their mean size), by 0.009 eV or less in HSE06-D3(BJ) and RPBE (under 1%), and by 0.031 eV in rev-vdW-DF2 (3%). In the 38 quickest of 64 cases that were repeated whole, r²SCAN+rVV10's values differed by a median 0.013 eV (1%). But three of those searches ended with another path or site, and had values up to fourfold, or 1.5 eV, apart. RPBE has no dispersion term, so can put a state that dispersion binds, as it does a large adsorbed molecule, far too high. The methods' agreement is therefore also counted without it. A value “on a cluster” is a hybrid's on the slab, corrected to the named method on a cluster that is cut from it, and so isn't independent of that hybrid's."}, {"for": ["hydroxylated monoclinic HfO₂(001), with 7.6 bridging OH per nm²"], "about": "Plane-wave PAW DFT on slabs in VASP 6.6.1, with no zero-point terms. A learned potential proposed the structures, r²SCAN+rVV10 converged them, and any other method is a single point on those. This sort of step missed our check against measurements. Against 4 measured apparent activation energies, of silanes with silica's OH and of water with Al–CH₃, with zero-point terms added, r²SCAN+rVV10 was off by 0.27 eV on average (31% of their mean size), and too low in 2. On the same structures the error was 0.26 eV (30%) in HSE06-D3(BJ), 0.28 eV (33%) in rev-vdW-DF2, 0.48 eV (56%) in RPBE. Of 5 differences over 0.3 eV between those cases, r²SCAN+rVV10 had the right sign in 3, and was off by 0.45 eV (55%) on average. One reference was measured in supercritical CO₂, and one is our slope through two measured rates. No barrier of a metal precursor, or on a nitride, was checked. As a rough test of energies, one molecule's ligand exchanges in r²SCAN+rVV10 released this share of a whole cycle's measured heat, which includes the film's condensation: 72% for Al₂O₃. These checks, and any counts of repeated searches, are from calculations in our DFT code, another code. On our DFT code's structures for 81 cases, VASP's barriers and energies differed from that code's by a mean 0.016 eV in r²SCAN+rVV10 (1.4% of their mean size), by 0.009 eV or less in HSE06-D3(BJ) and RPBE (under 1%), and by 0.031 eV in rev-vdW-DF2 (3%). In the 38 quickest of 64 cases that were repeated whole, r²SCAN+rVV10's values differed by a median 0.013 eV (1%). But three of those searches ended with another path or site, and had values up to fourfold, or 1.5 eV, apart. RPBE has no dispersion term, so can put a state that dispersion binds, as it does a large adsorbed molecule, far too high. The methods' agreement is therefore also counted without it."}], "members": [{"member": "Si(100)-(2×1), with one OH and one H on each dimer, and every OH on the same side of the row", "note": "Its own record lists a doubt. Its step draws two distant sites together, and its energies may be far lower at a closer pair.", "r²SCAN+rVV10": 0.64, "CCSD(T) on a cluster": 0.53, "HSE06-D3(BJ)": 0.5, "rev-vdW-DF2": 0.54, "RPBE": 0.36, "ωB97M-V on a cluster": 0.56}, {"member": "hydroxylated monoclinic HfO₂(001), with 7.6 bridging OH per nm²", "r²SCAN+rVV10": 1.23, "HSE06-D3(BJ)": 1.12, "rev-vdW-DF2": 1.08, "RPBE": 0.32}, {"member": "α-cristobalite SiO₂(101) with 4.9 single silanols per nm²", "note": "Only a later part of the step has a saddle."}, {"member": "β-Si₃N₄(0001) with 6.0 NH₂ and 6.0 NH per nm²", "note": "Its own record lists a doubt. Its step draws two distant sites together, and its energies may be far lower at a closer pair.", "r²SCAN+rVV10": 1.15, "CCSD(T) on a cluster": 1.43, "HSE06-D3(BJ)": 1.29, "rev-vdW-DF2": 1.09, "RPBE": 1.32, "ωB97M-V on a cluster": 1.44}], "agreement": {"margin": 0.03, "all methods but CCSD(T) on a cluster and RPBE and ωB97M-V on a cluster": {"on_each_member's_sign": {"agree": 3, "disagree": 0}, "on_each_pair's_order": {"agree": 2, "disagree": 1}}, "all methods": {"on_each_member's_sign": {"agree": 3, "disagree": 0}, "on_each_pair's_order": {"agree": 1, "disagree": 2}}, "HSE06-D3(BJ) against r²SCAN+rVV10": {"on_each_member's_sign": {"agree": 3, "disagree": 0}, "on_each_pair's_order": {"agree": 2, "disagree": 1}, "mean_difference": -0.0367, "mean_absolute_difference_as_percent_of_the_mean_size": 12.9, "mean_absolute_difference_in_changes_between_members_as_percent_of_their_mean_size": 47.5}, "rev-vdW-DF2 against r²SCAN+rVV10": {"on_each_member's_sign": {"agree": 3, "disagree": 0}, "on_each_pair's_order": {"agree": 2, "disagree": 0, "too_close_to_tell": 1}, "mean_difference": -0.103, "mean_absolute_difference_as_percent_of_the_mean_size": 10.3, "mean_absolute_difference_in_changes_between_members_as_percent_of_their_mean_size": 15.3}, "RPBE against r²SCAN+rVV10": {"on_each_member's_sign": {"agree": 3, "disagree": 0}, "on_each_pair's_order": {"agree": 1, "disagree": 2}, "mean_difference": -0.34, "mean_absolute_difference_as_percent_of_the_mean_size": 45.0, "mean_absolute_difference_in_changes_between_members_as_percent_of_their_mean_size": 183.1}, "CCSD(T) on a cluster against r²SCAN+rVV10": {"on_each_member's_sign": {"agree": 2, "disagree": 0}, "on_each_pair's_order": {"agree": 1, "disagree": 0}, "mean_difference": 0.085, "mean_absolute_difference_as_percent_of_the_mean_size": 21.8, "mean_absolute_difference_in_changes_between_members_as_percent_of_their_mean_size": 76.5}, "ωB97M-V on a cluster against r²SCAN+rVV10": {"on_each_member's_sign": {"agree": 2, "disagree": 0}, "on_each_pair's_order": {"agree": 1, "disagree": 0}, "mean_difference": 0.105, "mean_absolute_difference_as_percent_of_the_mean_size": 20.7, "mean_absolute_difference_in_changes_between_members_as_percent_of_their_mean_size": 72.5}}}, {"quantity": "the reaction energy, in eV", "methods_and_checks": [{"for": ["Si(100)-(2×1), with one OH and one H on each dimer, and every OH on the same side of the row", "α-cristobalite SiO₂(101) with 4.9 single silanols per nm²", "β-Si₃N₄(0001) with 6.0 NH₂ and 6.0 NH per nm²"], "about": "Plane-wave PAW DFT on slabs in VASP 6.6.1, with no zero-point terms. A learned potential proposed the structures, r²SCAN+rVV10 converged them, and any other method is a single point on those. This sort of step missed our check against measurements. Against 4 measured apparent activation energies, of silanes with silica's OH and of water with Al–CH₃, with zero-point terms added, r²SCAN+rVV10 was off by 0.27 eV on average (31% of their mean size), and too low in 2. On the same structures the error was 0.26 eV (30%) in HSE06-D3(BJ), 0.28 eV (33%) in rev-vdW-DF2, 0.48 eV (56%) in RPBE. Of 5 differences over 0.3 eV between those cases, r²SCAN+rVV10 had the right sign in 3, and was off by 0.45 eV (55%) on average. One reference was measured in supercritical CO₂, and one is our slope through two measured rates. No barrier of a metal precursor, or on a nitride, was checked. As a rough test of energies, one molecule's ligand exchanges in r²SCAN+rVV10 released this share of a whole cycle's measured heat, which includes the film's condensation: 72% for Al₂O₃. These checks, and any counts of repeated searches, are from calculations in our DFT code, another code. On our DFT code's structures for 81 cases, VASP's barriers and energies differed from that code's by a mean 0.016 eV in r²SCAN+rVV10 (1.4% of their mean size), by 0.009 eV or less in HSE06-D3(BJ) and RPBE (under 1%), and by 0.031 eV in rev-vdW-DF2 (3%). In the 38 quickest of 64 cases that were repeated whole, r²SCAN+rVV10's values differed by a median 0.013 eV (1%). But three of those searches ended with another path or site, and had values up to fourfold, or 1.5 eV, apart. RPBE has no dispersion term, so can put a state that dispersion binds, as it does a large adsorbed molecule, far too high. The methods' agreement is therefore also counted without it. A value “on a cluster” is a hybrid's on the slab, corrected to the named method on a cluster that is cut from it, and so isn't independent of that hybrid's."}, {"for": ["hydroxylated monoclinic HfO₂(001), with 7.6 bridging OH per nm²"], "about": "Plane-wave PAW DFT on slabs in VASP 6.6.1, with no zero-point terms. A learned potential proposed the structures, r²SCAN+rVV10 converged them, and any other method is a single point on those. This sort of step missed our check against measurements. Against 4 measured apparent activation energies, of silanes with silica's OH and of water with Al–CH₃, with zero-point terms added, r²SCAN+rVV10 was off by 0.27 eV on average (31% of their mean size), and too low in 2. On the same structures the error was 0.26 eV (30%) in HSE06-D3(BJ), 0.28 eV (33%) in rev-vdW-DF2, 0.48 eV (56%) in RPBE. Of 5 differences over 0.3 eV between those cases, r²SCAN+rVV10 had the right sign in 3, and was off by 0.45 eV (55%) on average. One reference was measured in supercritical CO₂, and one is our slope through two measured rates. No barrier of a metal precursor, or on a nitride, was checked. As a rough test of energies, one molecule's ligand exchanges in r²SCAN+rVV10 released this share of a whole cycle's measured heat, which includes the film's condensation: 72% for Al₂O₃. These checks, and any counts of repeated searches, are from calculations in our DFT code, another code. On our DFT code's structures for 81 cases, VASP's barriers and energies differed from that code's by a mean 0.016 eV in r²SCAN+rVV10 (1.4% of their mean size), by 0.009 eV or less in HSE06-D3(BJ) and RPBE (under 1%), and by 0.031 eV in rev-vdW-DF2 (3%). In the 38 quickest of 64 cases that were repeated whole, r²SCAN+rVV10's values differed by a median 0.013 eV (1%). But three of those searches ended with another path or site, and had values up to fourfold, or 1.5 eV, apart. RPBE has no dispersion term, so can put a state that dispersion binds, as it does a large adsorbed molecule, far too high. The methods' agreement is therefore also counted without it."}], "members": [{"member": "Si(100)-(2×1), with one OH and one H on each dimer, and every OH on the same side of the row", "note": "Its own record lists a doubt. Its step draws two distant sites together, and its energies may be far lower at a closer pair.", "r²SCAN+rVV10": 0.37, "CCSD(T) on a cluster": 0.27, "HSE06-D3(BJ)": 0.35, "rev-vdW-DF2": 0.36, "RPBE": -0.37, "ωB97M-V on a cluster": 0.27}, {"member": "hydroxylated monoclinic HfO₂(001), with 7.6 bridging OH per nm²", "r²SCAN+rVV10": 0.53, "HSE06-D3(BJ)": 0.41, "rev-vdW-DF2": 0.39, "RPBE": -0.77}, {"member": "α-cristobalite SiO₂(101) with 4.9 single silanols per nm²", "note": "Its own record lists a doubt.", "r²SCAN+rVV10": -0.09, "HSE06-D3(BJ)": -0.09, "rev-vdW-DF2": -0.05, "RPBE": -0.71}, {"member": "β-Si₃N₄(0001) with 6.0 NH₂ and 6.0 NH per nm²", "note": "Its own record lists a doubt. Its step draws two distant sites together, and its energies may be far lower at a closer pair. In RPBE another of its products lies lower.", "r²SCAN+rVV10": 0.41, "HSE06-D3(BJ)": 0.36, "rev-vdW-DF2": 0.4, "RPBE": 0.01}], "agreement": {"margin": 0.03, "all methods but CCSD(T) on a cluster and RPBE and ωB97M-V on a cluster": {"on_each_member's_sign": {"agree": 4, "disagree": 0}, "on_each_pair's_order": {"agree": 3, "disagree": 0, "too_close_to_tell": 3}}, "all methods": {"on_each_member's_sign": {"agree": 1, "disagree": 2, "too_close_to_tell": 1}, "on_each_pair's_order": {"agree": 2, "disagree": 3, "too_close_to_tell": 1}}, "HSE06-D3(BJ) against r²SCAN+rVV10": {"on_each_member's_sign": {"agree": 4, "disagree": 0}, "on_each_pair's_order": {"agree": 5, "disagree": 0, "too_close_to_tell": 1}, "mean_difference": -0.0475, "mean_absolute_difference_as_percent_of_the_mean_size": 13.6, "mean_absolute_difference_in_changes_between_members_as_percent_of_their_mean_size": 20.5}, "rev-vdW-DF2 against r²SCAN+rVV10": {"on_each_member's_sign": {"agree": 4, "disagree": 0}, "on_each_pair's_order": {"agree": 4, "disagree": 0, "too_close_to_tell": 2}, "mean_difference": -0.03, "mean_absolute_difference_as_percent_of_the_mean_size": 14.3, "mean_absolute_difference_in_changes_between_members_as_percent_of_their_mean_size": 28.4}, "RPBE against r²SCAN+rVV10": {"on_each_member's_sign": {"agree": 1, "disagree": 2, "too_close_to_tell": 1}, "on_each_pair's_order": {"agree": 3, "disagree": 3}, "mean_difference": -0.765, "mean_absolute_difference_as_percent_of_the_mean_size": 218.6, "mean_absolute_difference_in_changes_between_members_as_percent_of_their_mean_size": 148.4}}}]}